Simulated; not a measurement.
{"formula": "Tl2PtI5", "space_group": "Fmmm", "property": "plasma frequency and Fermi velocity", "method": {"name": "r²SCAN+rVV10", "program": "The DFT code and BoltzTraP2 26.3.1", "known_error": "In our tests on 28 metals, its plasma frequencies missed the measured ones by 13% in the median and were mostly too high, most of all in the magnets Fe and FeSn, at 1.7 and 2.6 times the measured."}, "notes": ["BoltzTraP2 interpolated the bands from 938 irreducible k-points. The sums over the Fermi surface are at 300 K, without spin–orbit coupling. The plasma frequency is Drude's, unscreened. All electrons are taken to have one mean free path λ, which isn't calculated. Correlations that make electrons heavier are left out."], "caution": "Some of these results are doubtful; see the notes after them.", "structure": {"cell": {"a": 5.754, "b": 13.123, "c": 16.613}, "sites": [["Tl", "8i", 0, 0, 0.3098], ["Pt", "4a", 0, 0, 0], ["I", "4b", 0, 0, 0.5], ["I", "16m", 0, 0.1417, 0.1157]], "relaxed_in": "r²SCAN+rVV10", "starting_structure": "a calculated one from the Alexandria database"}, "values": {"plasma_frequency_eV": 2.27, "rms_fermi_velocity_1e5_m_per_s": 11.0, "resistivity_times_mean_free_path_1e-16_ohm_m2": 105, "lowest_plasma_frequency_eV": 0.07, "highest_plasma_frequency_eV": 3.93, "resistivity_times_mean_free_path_along_best_axis_1e-16_ohm_m2": 35.2, "resistivity_times_mean_free_path_along_worst_axis_1e-16_ohm_m2": null}, "ground_state": {"method": "r²SCAN+rVV10", "program": "dft", "energy_above_hull_meV_per_atom": 111, "magnetic_order": "none"}, "notes_on_the_results": {"notes": ["The plasma frequency is 3.93 eV along a, 0.16 along b and 0.07 along c, with a root mean square of 2.27. On their own k-mesh, these sums have 0.063 states per eV and atom at the Fermi level.", "The resistivity times λ is 35.2 × 10⁻¹⁶ Ω m² along a, 20000 along b and over 100000 along c, with a harmonic mean of 105. A product of over 999 isn't given as a value, since it is only rough, and the k-mesh's noise can make it far too low.", "A plasma frequency under 0.2 eV may be mostly the k-mesh's noise.", "Its free electrons move almost only along one direction. Such a metal often opens a gap by a Peierls distortion, which needs a larger cell or less symmetry than the relaxation allows.", "The remaining notes are on the crystal's structure and ground state.", "In our runs, under 1% of the halogen-rich crystals that began from a measured structure were metals without moments. So the real crystal may distort, split its valences or take moments, and have a gap, though HSE06 seldom opened one in such a metal's own structure."]}, "run_times": {"this_property": ["r²SCAN+rVV10 single point with band energies, 7 runs (8 atoms, 160 k-points): from 18 s (bands at 57 k-points) to 46 s (bands at 320 k-points) on 16 vCPUs (Intel Xeon), summing to 3.6 min.", "BoltzTraP2, band interpolation and Boltzmann transport, 4 runs (8 atoms, 2 bands): from 3 s (57 irreducible k-points) to 6 s (938 irreducible k-points) on 4 vCPUs (AMD EPYC), summing to 15 s.", "Together these used 58 vCPU-minutes."]}}